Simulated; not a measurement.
{"property": "adsorption energy", "adsorbate": "SiH3(NMe2)", "adsorbate_name": "(dimethylamino)silane", "adsorbate_formula": "C2H9NSi", "surface": "bare Au(111)", "series": ["Adsorption of SiH3(NMe2) on the close-packed faces of bare metals, changing the metal"], "definition": "The energy of the slab with one adsorbate, less those of the relaxed clean slab and the free adsorbate, so that a negative one means binding. It has no zero-point, thermal or spin–orbit term.", "method": "Plane-wave PAW DFT, with a dipole correction and Gaussian smearing of 0.2 eV, extrapolated to none. r²SCAN+rVV10 relaxed the slabs at a cutoff of 570 eV with a shifted 2×2 mesh, and their energies are single points with a shifted 4×4 mesh. rev-vdW-DF2 and vdW-DF2 each relaxed the lowest structure and its references again, with no search of its own (so a looser form may be lower in it) and with the slab scaled to its own lattice, at 510 eV (570 for vdW-DF2). The free adsorbate is in a box, at Γ with 0.01 eV of smearing, relaxed from a conformer that the learned potential OrbMol chose. The DFT code's cutoffs are the middle of a smooth edge, and its single points have its search for lower electronic states. The slab's runs have no spin.", "slab": "The slab was cut from the bulk crystal, with 4 atomic layers. The lowest 2 are held at the bulk's places. Its cell has 64 Au, and one adsorbate on one side, which is 0.86 per nm².", "search": "The learned potential PET-MAD with D3 and another learned potential proposed poses from 240 starts and 48 further moves. DFT took a few steps in 10 trials, and went on to relax 3. The search was for the whole molecule, and didn't look for its reactions, whose products may lie much lower. Starts were put in contact, so a barrier may lie between the gas and a structure here.", "known_errors": "Against 16 measured energies of NH₃ and small organic molecules on Cu, Ag, Au and Pt, r²SCAN+rVV10 failed our check. It missed them by 0.22 eV on average (31% of their mean), always binding too strongly, and changes between like cases by 0.22 eV (42%). The other methods' errors in the energies were 11% in rev-vdW-DF2, 34% in vdW-DF2 and 55% in RPBE (4 cases). None of those adsorbates had Si. Against the RPA on its own structures, on Cu, Ru, Mo and TiN, r²SCAN+rVV10 bound molecules more strongly by 0.42 eV on average (44%, in 38 cases), and atoms and radicals by 0.45 eV (12%, in 17). rev-vdW-DF2 did so by 21% and 13%. In 70 random cases, two searches that were at least as thorough as this one differed by over 0.05 eV in five (by up to 1.2 eV, or about 50%), and in a sixth only one of them found a minimum with the molecule whole. So a lower structure is missed in a few per cent or more. In 25 cases, 1.3 to 2 times the area moved the energy by 0.02 eV on average (1%), and 0.19 at most. On ten metallic faces two more held layers moved CO's and O's energies by 0.06 eV on average (2%), and by 0.13 at most.", "notes": ["The slab lacks the real face's herringbone reconstruction."], "adsorption_energy_eV": {"r²SCAN+rVV10": -0.94, "rev-vdW-DF2": -0.76, "vdW-DF2": -0.61}, "agreement": "The 3 functionals agree on the sign. They span 0.33 eV, or 35% of r²SCAN+rVV10's value.", "log10_of_the_desorption_rate_per_s": {"about": "Only an estimate, which takes the binding energy for the barrier. Its prefactor of 1e16 per second is assumed, and could be off by two or three powers of ten. Each 0.1 eV of error in the energy is about another, and r²SCAN+rVV10 mostly binds too strongly, so the true rate is probably higher, and may lie outside the range. A reaction may come first.", "150 °C": {"r²SCAN+rVV10": 5, "range_over_the_functionals": [5, 9]}, "300 °C": {"r²SCAN+rVV10": 8, "range_over_the_functionals": [8, 11]}}, "in_r²SCAN+rVV10": {"geometry": {"about": "A bond here is a distance within 0.4 Å of the sum of two covalent radii, or 0.3 Å with H, and a partial one within about 0.7 Å.", "binding": "Its N is near enough to the surface's Au for a long or partial bond.", "bonds_to_the_surface": {"adsorbate N (which had bonds to 2 C and 1 Si) to surface Au": {"ang": [2.53], "bond_index_ICOBI": [0.13]}}, "height_of_its_lowest_N_over_the_outermost_Au_ang": 2.61, "its_most_changed_bonds_free_and_adsorbed_ang": {"Si–N": [[1.717, 1.764]], "C–N": [[1.45, 1.47], [1.45, 1.47]]}, "angles_free_and_adsorbed_deg": {"at its bonded N": [[112.9, 120.3, 120.3], [110.1, 112.4, 112.4]]}, "largest_move_in_the_slab_but_for_H_ang": {"Au": 0.08}, "shortest_distance_to_its_periodic_images_ang": 6.86}, "parts_of_the_energy_eV": {"straining_the_slab": 0.03, "straining_the_adsorbate": 0.09, "joining_the_two_in_those_shapes": -1.06}, "rVV10's_term_within_the_whole_eV": -0.51, "bader_charges_e": {"net_on_the_adsorbate's_atoms": 0.14, "at_its_closest_bonds_before_and_after": {"adsorbate N (which had bonds to 2 C and 1 Si)": [-1.54, -1.43], "surface Au": [-0.03, 0.06]}}, "dipole_of_the_free_adsorbate_debye": 1.03, "work_function_clean_and_covered_eV": [5.26, 4.4], "d_band_centre_of_the_clean_site_from_the_fermi_level_eV": {"Au": -3.66}, "other_relaxed_structures": [{"binding": "1 of its H is bonded to 1 Au of the surface.", "closest_bonds": ["adsorbate H (which had bonds to 1 Si) to surface Au, 1.91 Å"], "energy_from_the_same_zero_eV": -0.75}], "structure": {"about": "In Å, from the slab's nearest atom, with z along the outward normal.", "cell_ang": [[11.597, 0.0, 0.0], [-5.799, 10.044, 0.0], [0.0, 0.0, 28.0]], "adsorbate": ["Si -1.45 0.84 3.02", "H -2.62 0.09 2.49", "H -1.38 2.22 2.49", "H -1.50 0.87 4.51", "C 1.24 0.67 2.98", "N 0.02 -0.01 2.53", "C 0.03 -1.41 2.98", "H 2.12 0.17 2.56", "H 1.32 0.66 4.08", "H 1.24 1.71 2.63", "H 0.90 -1.93 2.56", "H 0.09 -1.48 4.08", "H -0.86 -1.93 2.63"], "nearest_atoms_of_the_slab": ["Au 0.00 0.00 0.00", "Au -1.45 2.55 -0.09", "Au -2.93 -0.02 -0.09", "Au 1.48 -2.53 -0.10", "Au 2.93 -0.01 -0.10", "Au 1.47 2.53 -0.10", "Au -1.46 -2.54 -0.10", "Au -4.35 2.51 -0.08", "Au 0.01 5.03 -0.07", "Au -4.35 -2.52 -0.07"]}}, "as_the_other_functionals_relaxed_it": {"rev-vdW-DF2": {"lattice_longer_by_percent": 0.8, "distance_from_its_N_to_Au_ang": 2.58}, "vdW-DF2": {"lattice_longer_by_percent": 6.2, "binding": "No atom of it is within bonding distance of the surface, and it has no ordinary hydrogen bond.", "distance_from_its_N_to_Au_ang": 2.9}}, "orbital_levels_from_the_vacuum_eV": {"about": "An empty level within 1.2 eV of the vacuum is left out.", "r²SCAN+rVV10": {"free_adsorbate": {"highest_filled": -5.36}}}, "runs_below": "They are those on the slab with its adsorbate, and any that ran out of memory. The references' had like inputs, and are left out with their warnings. The first steps were stopped after six on purpose, which the DFT code can call a failure.", "run_times": ["relaxations with a learned potential, and not DFT (77 atoms): 22 s on one shared H100.", "search for poses with the learned potential PET-MAD-S 1.6.0 and D3 (77 atoms): 999 s on 16 vCPUs (AMD EPYC).", "r²SCAN+rVV10 first steps from several poses in the DFT code, 3 runs (77 atoms): 652 to 1,378 s each on 8 vCPUs (AMD EPYC, Intel Xeon).", "r²SCAN+rVV10 relaxation, 2 runs (77 atoms): 1,000 to 1,346 s each on 8 vCPUs (Intel Xeon).", "r²SCAN+rVV10 single point, 2 runs (77 atoms): 337 to 685 s each on 16 vCPUs (AMD EPYC).", "rev-vdW-DF2 relaxation (77 atoms): 201 s on 8 vCPUs (Intel Xeon).", "rev-vdW-DF2 single point (77 atoms): 80 s on 16 vCPUs (AMD EPYC).", "vdW-DF2 relaxation (77 atoms): 1,213 s on 8 vCPUs (Intel Xeon).", "vdW-DF2 single point (77 atoms): 114 s on 16 vCPUs (AMD EPYC)."]}